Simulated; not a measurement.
{"formula": "Sr2Fe3Sb(PO4)6", "space_group": "R3", "property": "refractive index and optical absorption", "method": {"name": "r²SCAN+U by independent particles, moved to HSE06's gap, without excitons, local fields, phonons or spin–orbit coupling", "program": "dft", "known_error": "We have no test on magnets, and in our tests on 54 other crystals with direct gaps over 1.2 eV, it missed the refractive index measured below the gap by 3% on average."}, "notes": ["In a magnet one shift for all transitions is crude, and those within an ion's own shell, which colour many such crystals, are missing. If p, d or f levels of Sb form a band edge, spin–orbit coupling mixes them, which can brighten a weak or forbidden transition, though not one that parity forbids, and can shrink the spread between polarisations.", "The onsets share the error of HSE06's gap. In our tests on 44 magnetic insulators of 3d metals, HSE06 missed the measured gap, mostly an edge of absorption, by 0.7 eV on average, and was usually too wide.", "Coordinates of k are in the reciprocal axes of the conventional cell.", "The remaining notes are on the crystal's structure and ground state.", "In our tests on oxides, the gap in r²SCAN with a U missed measured ones by 0.5 eV on average, and was about as often too wide as too narrow.", "r²SCAN+U can choose the wrong magnetic order, or give one to a crystal that really has none."], "structure": {"cell": {"a": 8.332, "c": 22.882}, "sites": [["Sr", "3a", 0, 0, -0.0002], ["Sr", "3a", 0, 0, 0.4957], ["Fe", "3a", 0, 0, 0.1475], ["Fe", "3a", 0, 0, 0.3465], ["Fe", "3a", 0, 0, 0.6426], ["Sb", "3a", 0, 0, 0.8432], ["P", "9b", -0.0001, 0.7082, 0.744], ["P", "9b", 0.0018, 0.2909, 0.2446], ["O", "9b", 0.0731, 0.2064, 0.8993], ["O", "9b", -0.0242, 0.807, 0.4071], ["O", "9b", 0.069, 0.2258, 0.1929], ["O", "9b", 0.0071, 0.8068, 0.688], ["O", "9b", 0.1466, 0.4534, 0.9681], ["O", "9b", 0.1817, 0.7402, 0.4641], ["O", "9b", 0.1317, 0.4991, 0.2511], ["O", "9b", 0.1944, 0.7406, 0.756]], "relaxed_in": "r²SCAN+U (U = 2.5 eV on Fe)", "starting_structure": "a calculated one from the Materials Project"}, "values": {"refractive_index_at_long_wavelengths": 1.73, "electronic_permittivity": 2.99, "refractive_index_at_589_nm": 1.76, "refractive_index_at_589_nm_by_polarisation": {"across c": 1.75, "along c": 1.78}, "birefringence_at_long_wavelengths": 0.03, "birefringence_at_589_nm": 0.031, "abbe_number": 30, "onset_of_direct_absorption_at_1_per_μm_eV": 4.12, "onset_above_band_gap_eV": 0.12, "onset_of_direct_absorption_at_10_per_μm_eV": 4.36, "direct_absorption_at_589_nm_per_μm": 0, "efficiency_of_an_ideal_solar_cell_0.5_μm_thick_by_direct_absorption_percent": 0.0}, "ground_state": {"method": "r²SCAN+U", "program": "dft", "energy_above_hull_meV_per_atom": 0, "magnetic_order": "ferrimagnetic"}, "notes_on_the_results": {"notes": ["Every transition is moved up by 1.16 eV, which makes the least direct gap 4.00 eV, as in HSE06. That is also its band gap.", "The transition across r²SCAN+U's least direct gap, at the zone-boundary point k = (0, 0.5, 1), is forbidden or nearly so: its Kane energy 2|p|²/m is under 0.01 eV. No transition at that point up to 3.0 eV higher has a mean Kane energy of 1 eV.", "Some polarisation reaches 1 per μm at 4.10 eV, and at 4.22 eV all of them do, a spread of 0.12 eV. By axis, it is first reached at 4.10 eV across c and 4.22 eV along c. In between, the strongest absorption falls back to 1.3 per μm, at 4.16 eV.", "Up to 11 eV, the mean ε₂, smoothed, has peaks of 1.6 at 4.7 eV and 1.7 at 5.5 eV."]}, "run_times": {"this_property": ["HSE06 single point with band energies (36 atoms, 16 k-points, bands at 2 k-points, spin-polarised): 1.8 min on 16 vCPUs (AMD EPYC).", "r²SCAN+U single point with independent-particle optics, 2 runs (36 atoms, 108 k-points, spin-polarised): 2.1 min (1 k-point for the optics, 80 empty bands) and 39 min (127 empty bands) on 16 vCPUs (AMD EPYC).", "Together these used 11 vCPU-hours."]}}